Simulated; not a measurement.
{"formula": "MgPd4Cu", "space_group": "C2/m", "property": "orbital make-up of the electronic states", "method": {"name": "r²SCAN, with Löwdin's projections of the states", "program": "our DFT code", "known_error": "In our tests on 61 crystals, our DFT code and VASP agreed within 0.05 eV on a centre and 1 point on a share nine times in ten, but another choice of orbitals often changes a share by 10 to 60% of itself, and typically moves a centre by 0.1 eV, or by 0.3 for an early metal's d and 0.7 for a metal's p."}, "notes": ["Our DFT code projects the states on free atoms' orbitals, made orthogonal by Löwdin's method, and our own script averages over energy, so counts and shares are approximate.", "A shell's centre is the mean energy of the middle 80% of its filled states, over all its element's atoms, and its marks are the means around their 10% and 90% points. Its count includes its share of the bonds, so a formally empty shell has one too.", "Energies are from the Fermi level, and states are counted down to −12 eV. A shell may have gaps between its marks, so its centre is a mean and needn't be a level. Weight in a distant band can pull a mark far out, and the centre too.", "Densities of states are of both spins, and are converged to about 5%, except beside narrow peaks and in dips. Those at the Fermi level are averaged over about 0.1 eV, so beside a steep edge they take in its tail.", "The rest of the states lies in shells that aren't named, such as most elements' outer s, or in no orbital, as between the atoms. Most metals' empty p shells aren't projected on, so their neighbours' counts and shares take in part of that weight."], "values": {"filled_shells": {"Pd 4d": {"electrons_per_atom": 9.5, "centre_eV": -2.46, "lower_mark_eV": -4.3, "upper_mark_eV": -0.7}, "Cu 3d": {"electrons_per_atom": 9.8, "centre_eV": -2.17, "lower_mark_eV": -3.7, "upper_mark_eV": -0.9}}, "states_at_the_fermi_level_per_eV_per_atom": 0.45, "mean_states_per_eV_per_atom_in_ranges_from_the_fermi_level": {"−1.5 to 0 eV": 1.63, "−0.3 to 0 eV": 0.65, "0 to 0.3 eV": 0.34, "0 to 1.5 eV": 0.28}, "shares_at_the_fermi_level_percent": {"Pd 4d": 68, "Cu 3d": 7, "the rest": 25}, "states_at_the_fermi_level_per_eV_per_atom_of_its_element": {"Pd 4d": 0.46, "Cu 3d": 0.17}}, "structure": {"cell": {"a": 11.026, "b": 2.87, "c": 5.682, "beta": 105}, "sites": [["Mg", "2a", 0, 0, 0], ["Pd", "4i", 0.3384, 0, 0.1742], ["Pd", "4i", 0.3432, 0, 0.6666], ["Cu", "2c", 0, 0, 0.5]], "relaxed_in": "r²SCAN", "starting_structure": "a calculated one from the Alexandria database"}, "ground_state": {"method": "r²SCAN", "program": "our DFT code", "energy_above_hull_meV_per_atom": 36, "magnetic_order": "none"}, "notes_on_the_results": {"notes": ["Within 1.5 eV of the Fermi level the density of states, per eV and atom and averaged over about 0.1 eV, is highest (2.27) at −1.35 eV. Within 1.5 eV of the Fermi level it is lowest (0.26) at +1.10 eV."]}, "run_times": {"this_property": ["Our DFT code, r²SCAN single point with density of states (6 atoms, 1,183 k-points, 6,912-point k-mesh for the density of states): 44 s on 16 vCPUs (AMD EPYC)."]}}